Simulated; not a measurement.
{"formula": "Cs2Ag2Ni(SCN)6·2H2O", "space_group": "P2_1/c", "property": "magnetic ground state among collinear orders", "method": {"name": "r²SCAN+rVV10", "program": "dft", "known_error": "On insulators without a U in our tests, it told rightly whether a magnet has a net moment or is an antiferromagnet in 124 of 135, missed measured ordered moments by 0.4 μB on average, and gave an order to 9 of 22 that really have none. Its competing phases and elements may have used any of our builds. Put on one zero, their energies agreed within 0.13 meV per atom in nine of ten, but about one magnetic run in fifty ended in another state."}, "notes": ["The moments are spins alone, and a site's is that within a sphere whose radius is about 0.4 of its atom's shortest bond.", "This is the lowest state found from nine collinear starts.", "Without a U, the gap in r²SCAN+rVV10 of a compound with moments on an open d shell can be several times too narrow."], "caution": "Some of these results are doubtful; see the notes after them.", "structure": {"cell": {"a": 7.309, "b": 19.091, "c": 7.295, "beta": 95.72}, "sites": [["Cs", "4e", 0.2223, 0.1166, 0.4589], ["Ag", "4e", 0.2788, 0.7079, 0.0517], ["Ni", "2a", 0, 0, 0], ["C", "4e", 0.0209, 0.659, 0.6231], ["C", "4e", 0.1916, 0.5451, 0.1542], ["C", "4e", 0.4788, 0.1512, 0.9576], ["O", "4e", 0.274, 0.0166, 0.1136], ["N", "4e", 0.0101, 0.604, 0.5522], ["N", "4e", 0.1002, 0.5182, 0.2571], ["N", "4e", 0.4773, 0.1011, 0.8633], ["H", "4e", 0.3344, 0.0414, 0.0192], ["H", "4e", 0.3454, 0.5265, 0.6364], ["S", "4e", 0.0329, 0.7345, 0.7306], ["S", "4e", 0.3077, 0.5785, 0.9958], ["S", "4e", 0.4744, 0.2194, 0.0935]], "relaxed_in": "r²SCAN+rVV10", "starting_structure": "a calculated one from the Open Quantum Materials Database"}, "values": {"magnetic_order": "ferromagnetic", "kind_of_order_is_decided_in_this_method": false, "net_moment_μB_per_formula_unit": 2.0, "magnetisation_T": 0.046, "site_moments_μB": {"Ni": 1.67}}, "ground_state": {"method": "r²SCAN+rVV10", "program": "dft", "energy_above_hull_meV_per_atom": 180}, "notes_on_the_results": {"notes": ["The magnetic order is undecided, since the lowest states are too close to rank with confidence. One of them has opposed spins and no net moment, and the values are for another. The spins lie 7.3 Å or more apart and hardly couple, so they would be paramagnetic at all but the lowest temperatures."]}}